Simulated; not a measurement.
{"formula": "Ba4Mg(CN2)4F2", "space_group": "P2_1/c", "property": "spin–orbit splittings at the band edges", "method": {"name": "r²SCAN with spin–orbit coupling", "program": "dft", "known_error": "In our tests on 11 semiconductors with no atom heavier than tellurium, r²SCAN's split-off energies were typically 5% under the measured ones (in Carrier and Wei, arXiv:cond-mat/0403409), while its gaps are usually too narrow, and its spin splittings have had only one test against measurement (Sakano et al., arXiv:1205.3005)."}, "notes": ["The bands, and so the gap, were made self-consistent with spin–orbit coupling, with no atom moved.", "The crystal has an inversion, which with time reversal keeps every level twofold, so no band's spins are split.", "Coordinates of k are in the reciprocal axes of the conventional cell.", "The remaining notes are on the crystal's structure and ground state.", "The gap in r²SCAN is typically 20 to 30% too narrow, by our tests."], "values": {"r²SCAN_gap_without_the_coupling_eV": 4.18, "r²SCAN_gap_with_the_coupling_eV": 4.18, "valence_top_at": "Γ", "conduction_bottom_at": "near k = (0.27, 0, −0.15)", "valence_spin_splitting_meV": 0, "valence_spin_splitting_coefficient_α_eV_Å": 0, "conduction_spin_splitting_meV": 0, "conduction_spin_splitting_coefficient_α_eV_Å": 0}, "structure": {"cell": {"a": 8.393, "b": 8.571, "c": 8.431, "beta": 109.19}, "sites": [["Ba", "4e", 0.2571, 0.1731, 0.7578], ["Ba", "4e", 0.2884, 0.6673, 0.9124], ["Mg", "2a", 0, 0, 0], ["C", "4e", 0.0068, 0.6439, 0.1446], ["C", "4e", 0.4242, 0.0552, 0.1597], ["N", "4e", 0.0014, 0.0427, 0.2555], ["N", "4e", 0.0136, 0.7481, 0.0473], ["N", "4e", 0.2821, 0.0024, 0.0897], ["N", "4e", 0.4362, 0.6122, 0.2674], ["F", "4e", 0.3707, 0.1298, 0.4981]], "relaxed_in": "r²SCAN", "starting_structure": "a calculated one from the Materials Project"}, "ground_state": {"method": "r²SCAN", "program": "dft", "energy_above_hull_meV_per_atom": 0, "magnetic_order": "none"}, "notes_on_the_results": {"notes": ["Without the coupling, neither edge is a threefold level that lies clear of the other bands, so no split-off energy is given."]}, "run_times": {"this_property": ["r²SCAN+SOC single point with band energies (38 atoms, 3×3×3 k-mesh, with a search for the band edges over many further k-points): 54 s on 16 vCPUs (AMD EPYC)."]}}